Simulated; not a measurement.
{"formula": "NaSc(SeO3)2", "space_group": "Pnma", "property": "the gap in a hybrid whose share of exact exchange follows the crystal's screening", "method": {"name": "a dielectric-dependent hybrid, starting from the crystal as relaxed in r²SCAN", "program": "dft", "run_in": "DD-r²SCANH with spin–orbit coupling", "in_general": "DD-r²SCANH is r²SCAN with a share 1/ε∞ of exact exchange at every range. Elements beyond Ni bring spin–orbit coupling, except beside some lanthanides. Zero-point motion, narrowing wide gaps by up to 1 eV, is omitted. Allowing for both, over 39 solids (Riemelmoser et al., 2026, Nat. Commun. 17, 8323) its mean error was 0.1 eV for gaps under 4.5 eV and 0.4 above. HSE06 rivals it only below 2 eV. The DFT code gives the permittivity and the levels, and our own scripts find the band edges among them.", "caveats": ["This hybrid has no fitted number, but its authors chose r²SCAN as its base by agreement with measured band gaps, and this crystal may have been among those compared."]}, "notes": ["The DFT code calculated the crystal as relaxed in r²SCAN, with no atom moved, in the dielectric-dependent hybrid DD-r²SCANH, which here is r²SCAN with 30.4% exact exchange at every range."], "structure": {"cell": {"a": 12.793, "b": 5.497, "c": 8.149}, "sites": [["Na", "4c", 0.1073, 0.25, 0.0129], ["Sc", "4c", 0.4008, 0.25, 0.2008], ["Se", "4c", 0.2081, 0.25, 0.4952], ["Se", "4c", 0.4293, 0.25, 0.7826], ["O", "4c", 0.336, 0.25, 0.4383], ["O", "4c", 0.476, 0.25, 0.9766], ["O", "8d", 0.0037, 0.5131, 0.1974], ["O", "8d", 0.2102, 0.0079, 0.625]], "relaxed_in": "r²SCAN", "starting_structure": "a measured one from the Crystallography Open Database"}, "values": {"band_gap_by_DD-r²SCANH_in_eV": 6.84, "excess_of_the_least_direct_gap_over_the_band_gap_by_DD-r²SCANH_in_eV": 0.01, "electronic_permittivity_by_r²SCAN": 3.29}, "notes_on_the_results": {"notes": ["That share is the inverse of the electronic permittivity, which by perturbation theory in r²SCAN is 3.29, the mean of the principal values 3.10, 3.23 and 3.52.", "Band gap in DD-r²SCANH, with spin–orbit coupling: 6.84 eV, indirect, from Γ to the zone-boundary point k = (0, 0, 0.5). The least direct gap is 6.85 eV, at Γ. Without the coupling the band gap is the same. The change that the coupling makes was found on a coarser k-mesh. Here k is in the reciprocal axes of the conventional cell."]}, "run_times": {"this_calculation": ["r²SCAN DFPT permittivity and Born charges with their ground state (40 atoms, 24 k-points, further k-points of its own for the field's response): 27 s on 16 vCPUs (AMD EPYC).", "r²SCAN-based global hybrid single point with band energies (40 atoms, 18 k-points, bands at 6 k-points): 2.5 min on 32 vCPUs (AMD EPYC).", "r²SCAN-based global hybrid single point with band energies (40 atoms, 8 k-points, bands at 4 k-points): 3.1 min on 16 vCPUs (AMD EPYC).", "r²SCAN+SOC single point with band energies (40 atoms, 12 k-points, with a search for the band edges over many further k-points): 20 s on 16 vCPUs (AMD EPYC).", "r²SCAN-based global hybrid+SOC single point (40 atoms, 8 k-points): 14 min on 32 vCPUs (Intel Xeon).", "Together these used 9.7 vCPU-hours."]}}